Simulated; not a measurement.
{"formula": "Mn2C", "space_group": "Pnnm", "property": "magnetocrystalline anisotropy and orbital moments", "method": {"name": "r²SCAN with spin–orbit coupling, in the projected form, by second variation, summed by tetrahedra, without the spins' canting", "program": "dft", "known_error": "On 20 ferromagnetic metals in our tests, given their measured structures and orders, it had the measured easy direction for 16 and the anisotropy constant within a factor of two for 10, but another order can reverse its sign. r²SCAN has no unique form for spins that can tilt. On 60 random magnets with small cells, in the DFT code but with smearing, older PAW data and coarser k-meshes, the spin–orbit part in its multicollinear form, which we trust less, differed from the projected form's by a median of 21%, and had the other sign for 6."}, "notes": ["These values belong to the calculated collinear order, which may well not be the real one, and another order would have others.", "The anisotropy field is 2K/M, the magnetic hardness is √(K/μ₀M²), and the bound on the energy product is for a coercivity as large as that field.", "The anisotropy is for 0 K, and includes the dipolar energy. We haven't tested the orbital moments against measurements.", "The remaining notes are on the crystal's structure and ground state.", "r²SCAN can give a metal moments that are too large, or that the real one lacks, and can choose the wrong order."], "structure": {"cell": {"a": 4.606, "b": 4.713, "c": 2.92}, "sites": [["Mn", "4g", 0.287, 0.3119, 0], ["C", "2a", 0, 0, 0]], "relaxed_in": "r²SCAN", "starting_structure": "a calculated one, made by putting other elements into a structure from the Materials Project or the Crystallography Open Database and relaxing it with the learned potential PET-OMat"}, "values": {"anisotropy_constant_MJ_per_m3": 0.21, "anisotropy_energy_meV_per_magnetic_atom": 0.021, "easy_axis": "a", "hard_axis": "c", "direction_is_clear_of_the_k_point_error": true, "anisotropy_field_T": 0.27, "magnetic_hardness_parameter": 0.26, "bound_on_the_energy_product_kJ_per_m3": 366, "spin_magnetisation_T": 1.96, "orbital_moments_μB": {"spins along a": {"Mn": 0.014}, "spins along b": {"Mn": 0.013}}}, "ground_state": {"method": "r²SCAN", "program": "dft", "energy_above_hull_meV_per_atom": 0, "magnetic_order": "ferromagnetic"}, "notes_on_the_results": {"notes": ["Spin–orbit coupling is added to the collinear state by second variation. In r²SCAN the spin moments within atomic spheres are Mn 2.56, C −0.27 μB.", "The easiest direction is a. Spins along b cost 0.0210 meV per magnetic atom more, and along c, the hardest, 0.0676. The barrier between the first two is K = 0.213 MJ/m³, to within about 0.010 from the k-points and how they are summed.", "In meV per magnetic atom, the energy along b less that along a is made of +0.0214 from spin–orbit coupling in second variation with smearing, −0.0008 from removing the smearing and +0.0005 from the dipolar fields between the atoms (without a sample's shape). Half the change in each element's spin–orbit energy is Mn +0.0217, C +0.0000. That splits what two elements cause together equally between them, and would add up to the first part if second order were exact.", "Orbital moments are means over a site's atoms, projected on orthogonalised (Löwdin) atomic orbitals, in second variation, and positive where parallel to the atom's spin.", "The dipolar part is summed over the spin density of the run without spin–orbit coupling. It leaves out each atom's field on itself, taking an atom to be all the points that lie nearest to it. With touching spheres as the atoms, it would be +0.0001 meV per magnetic atom, in place of +0.0005.", "In its projected form, r²SCAN sees the spin density only along the direction that is being tested, so a tilt of the spins away from that direction has no exchange field. Symmetry lets the spins cant when they lie along some of these directions. The projected form leaves out the energy of that canting, which can exceed the whole anisotropy, and reverse its sign.", "The finest k-mesh has 5,488 points. The directions' energies are summed on it by tetrahedra, which have no smearing but converge more slowly with the k-mesh. The density, the spin and orbital moments and the elements' shares have a Gaussian smearing of 0.1 eV. The PAW data and the cutoff, of 528 eV, are the defaults of the DFT code."]}, "run_times": {"this_property": ["r²SCAN single point (6 atoms, 686 k-points, spin-polarised): 18 s on 4 vCPUs (Intel Xeon).", "NumPy and SciPy, dipolar sum over the spin density: 3 s on 4 vCPUs (Intel Xeon).", "r²SCAN single point with force-theorem magnetic anisotropy, continued from the converged state (6 atoms, 686 k-points, 5,488-point k-mesh for the non-self-consistent bands, spin-polarised): 3.1 min on 4 vCPUs (Intel Xeon).", "Together these used 14 vCPU-minutes."]}}